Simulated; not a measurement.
{"formula": "Ba3Y2F12", "space_group": "P4/mbm", "property": "electric field gradients and quadrupole couplings", "method": {"name": "r²SCAN", "program": "dft", "known_error": "In our tests on 74 crystals, 83 quadrupole couplings of various elements lay typically 10% from the measured ones, and within 25% four times in five, though small ones can be far off."}, "notes": ["The gradients are for atoms at rest. Vzz is the tensor's principal value of largest size. A coupling is the size of eQVzz/h, for the isotope's tabulated quadrupole moment Q (Stone, IAEA, INDC(NDS)-0833, 2021). A site's number counts its element's sites in the structure's order.", "The remaining notes are on the crystal's structure and ground state.", "The gap of a halide in r²SCAN is typically 25 to 35% too narrow, by our tests."], "caution": "Some of these results are doubtful; see the notes after them.", "values": {"sites": {"Ba1": {"Vzz_1e21_V_per_m2": -0.62, "asymmetry": 0.0, "Vzz_axis": "along c", "isotope": "137Ba", "quadrupole_coupling_size_MHz": 3.52, "highest_NQR_line_MHz": 1.76}, "Ba2": {"Vzz_1e21_V_per_m2": 2.79, "asymmetry": 0.38, "Vzz_axis": "at right angles to c", "isotope": "137Ba", "quadrupole_coupling_size_MHz": 15.9, "highest_NQR_line_MHz": 8.14}, "Y": {"Vzz_1e21_V_per_m2": -7.17, "asymmetry": 0.18}, "F1": {"Vzz_1e21_V_per_m2": -1.01, "asymmetry": 0.32}, "F2": {"Vzz_1e21_V_per_m2": 2.41, "asymmetry": 0.62}, "F3": {"Vzz_1e21_V_per_m2": 0.98, "asymmetry": 0.97}}}, "structure": {"cell": {"a": 9.624, "c": 5.755}, "sites": [["Ba", "2a", 0, 0, 0], ["Ba", "4h", 0.1785, 0.6785, 0.5], ["Y", "4g", 0.3661, 0.8661, 0], ["F", "4f", 0, 0.5, 0.2332], ["F", "4g", 0.198, 0.698, 0], ["F", "16l", 0.0608, 0.2189, 0.2622]], "relaxed_in": "r²SCAN", "starting_structure": "a calculated one from the Materials Project"}, "ground_state": {"method": "r²SCAN", "program": "dft", "energy_above_hull_meV_per_atom": 30, "magnetic_order": "none"}, "notes_on_the_results": {"notes": ["Where the asymmetry is near 1, Vzz's sign and axis say little."]}, "run_times": {"this_property": ["r²SCAN single point with electric field gradients (34 atoms, 72 k-points): 33 s on 4 vCPUs (AMD EPYC)."]}}